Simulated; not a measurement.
{"formula": "RbLiBeBr4", "space_group": "P2_1/m", "property": "refractive index and optical absorption", "method": {"name": "r²SCAN+rVV10 by independent particles, moved to HSE06's gap, without excitons, local fields, phonons or spin–orbit coupling", "program": "dft", "known_error": "In our tests on 54 crystals with direct gaps over 1.2 eV, it missed the refractive index measured below the gap by 3% on average, while Abbe numbers were about a quarter too high, and absorption near the edge was often only half the measured."}, "notes": ["The onsets rest on HSE06's gap, which is too narrow in such halides, and leave out excitons, which lower a real edge and so take back part of that error. In our tests on five, that gap lay from 1.5 eV under the measured edge of absorption to 0.3 above it.", "The remaining notes are on the crystal's structure and ground state.", "The gap of a halide in r²SCAN+rVV10 is typically 25 to 35% too narrow, by our tests."], "values": {"refractive_index_at_long_wavelengths": 1.76, "electronic_permittivity": 3.1, "refractive_index_at_589_nm": 1.79, "birefringence_at_long_wavelengths": 0.008, "birefringence_at_589_nm": 0.008, "abbe_number": 40, "onset_of_direct_absorption_at_1_per_μm_eV": 6.13, "onset_above_band_gap_eV": 0.78, "onset_of_direct_absorption_at_10_per_μm_eV": 6.84, "direct_absorption_at_589_nm_per_μm": 0, "efficiency_of_an_ideal_solar_cell_0.5_μm_thick_by_direct_absorption_percent": 0.0}, "structure": {"cell": {"a": 5.872, "b": 7.242, "c": 9.448, "beta": 109.76}, "sites": [["Rb", "2e", 0.1713, 0.25, 0.3918], ["Li", "2e", 0.3771, 0.25, 0.9972], ["Be", "2e", 0.6662, 0.25, 0.7949], ["Br", "2e", 0.7816, 0.25, 0.6011], ["Br", "2e", 0.9556, 0.25, 0.0084], ["Br", "4f", 0.4281, 0.0087, 0.7861]], "relaxed_in": "r²SCAN+rVV10", "starting_structure": "a calculated one from the Alexandria database"}, "ground_state": {"method": "r²SCAN+rVV10", "program": "dft", "energy_above_hull_meV_per_atom": 21, "magnetic_order": "none"}, "notes_on_the_results": {"notes": ["Every transition is moved up by 0.54 eV, which makes the least direct gap 5.35 eV, as in HSE06. That is also its band gap.", "The transition across r²SCAN+rVV10's least direct gap, at Γ, is allowed: its Kane energy 2|p|²/m is 1.14 eV, as a mean over polarisations.", "Direct absorption that is under 1 per μm, but can still matter in a thick piece, begins at the least direct gap of 5.35 eV.", "Some polarisation reaches 1 per μm at 5.42 eV, and at 6.29 eV all of them do, a spread of 0.87 eV. The first polarisation lies along b and the last at 20° from c, 90° apart.", "Up to 12 eV, the mean ε₂, smoothed by 0.1 eV, has a peak of 5.5 at 9.7 eV."]}, "run_times": {"this_property": ["HSE06 single point with band energies (14 atoms, 16 k-points, bands at 2 k-points): 12 s on 16 vCPUs (Intel Xeon).", "r²SCAN+rVV10 single point with independent-particle optics (14 atoms, 54 k-points, 110 bands, k·p interpolation between the k-points): 68 s on 4 vCPUs (Intel Xeon).", "r²SCAN+rVV10 single point with independent-particle optics (14 atoms, 54 k-points, 1 k-point for the optics, 38 empty bands): 36 s on 4 vCPUs (Intel Xeon).", "Together these used 10 vCPU-minutes."]}}